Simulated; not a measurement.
{"formula": "ScZr3C4", "space_group": "P2/c", "property": "Bader charges", "method": {"name": "r²SCAN, with Bader's analysis of the density", "program": "our DFT code", "known_error": "In our tests on over 100 crystals, our DFT code's and VASP's mean charges of an element differed by 0.01 e in the median, and by about 0.3 e at most, in perchlorates, where our DFT code's match a calculation with all the electrons."}, "notes": ["A Bader charge is not an oxidation state: in a salt it's usually smaller, and in an alloy it also counts how the atoms share the space.", "Our own script averages the atoms' charges, and gives any maximum of the density on a bond between two like atoms of a non-metal or metalloid to those atoms.", "Electrons between the atoms, as in an electride, count as an atom's unless the density has a maximum there."], "values": {"mean_charges_e": {"Sc": 1.74, "Zr": 2.0, "C": -1.93}, "mean_basin_volumes_Å3": {"Sc": 9.3, "Zr": 11.6, "C": 15.0}}, "structure": {"cell": {"a": 5.759, "b": 6.65, "c": 5.762, "beta": 109.52}, "sites": [["Sc", "2e", 0, 0.1241, 0.25], ["Zr", "2e", 0, 0.6265, 0.25], ["Zr", "2f", 0.5, 0.3736, 0.25], ["Zr", "2f", 0.5, 0.8764, 0.25], ["C", "4g", 0.2502, 0.3766, 0.5019], ["C", "4g", 0.2538, 0.1271, 0.9989]], "relaxed_in": "r²SCAN", "starting_structure": "a calculated one from the Alexandria database"}, "ground_state": {"method": "r²SCAN", "program": "our DFT code", "energy_above_hull_meV_per_atom": 53, "magnetic_order": "none"}, "run_times": {"this_property": ["Our DFT code, r²SCAN single point with Bader charges (16 atoms, 432 k-points): 19 s on 16 vCPUs (Intel Xeon)."]}}